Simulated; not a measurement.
{"formula": "W2Zn9Ga3", "space_group": "P-3m1", "property": "relaxed structure and formation energy", "method": {"name": "r²SCAN", "program": "dft", "known_error": "On alloys and other crystals with few anions or none in our tests, it missed measured formation enthalpies by 0.05 eV per atom and volumes by 1.5% on average. Its competing phases and elements may have used any of our builds. Put on one zero, their energies agreed within 0.13 meV per atom in nine of ten, but about one magnetic run in fifty ended in another state."}, "notes": ["A learned potential took the relaxation's first steps, and DFT finished it. No distortion of lower symmetry was looked for, except any that an order of spins or orbitals brings, so the crystal may be unstable against one.", "The values with spin–orbit coupling rest on a further run, with no atom moved. All the others leave it out.", "The hull is built from a list of measured and predicted phases of these elements, in the same method. Most of those were relaxed by a learned potential and then loosely by DFT, which in a few left the potential's cell as it was.", "In our tests the cohesive energies of 22 transition metals missed by 0.4 eV per atom on average, and a compound carries its elements' errors in proportion.", "The states at the Fermi level are averaged over about 0.1 eV.", "A label such as Zn1 counts that element's sites, in the structure's order.", "The formation energy is relative to bcc W, hcp Zn and α-Ga.", "Our list of phases has no other structure of this formula, so none was compared."], "values": {"formation_energy_eV_per_atom": -0.043, "energy_above_hull_meV_per_atom": 0, "cohesive_energy_eV_per_atom": 2.74, "band_gap_eV": 0.0, "states_at_fermi_level_per_eV_per_atom": 0.23, "unenhanced_sommerfeld_coefficient_mJ_per_K2_per_mol_of_atoms": 0.55, "density_g_per_cm3": 8.76, "volume_Å3_per_atom": 15.78, "magnetic_order": "none", "formation_energy_with_spin_orbit_eV_per_atom": -0.034, "band_gap_with_spin_orbit_eV": 0.0, "states_at_fermi_level_with_spin_orbit_per_eV_per_atom": 0.23, "dimensions_of_bonding": 3, "is_polar": false, "nearest_neighbours_Å": {"Zn–Zn": 2.59, "W–Ga": 2.61}, "neighbours": {"W": "3 Ga at 2.61 Å and 9 Zn (6 at 2.72 and 3 at 2.75 Å) [anticuboctahedron]", "Zn1": "8 Zn (4 at 2.63 and 4 at 2.71 Å) and 2 W at 2.75 Å", "Zn2": "6 Zn (2 at 2.59, 2 at 2.63 and 2 at 2.83 Å), 2 W at 2.72 Å and 2 Ga at 2.76 Å", "Ga": "2 W at 2.61 Å, 4 Ga at 2.71 Å and 4 Zn at 2.76 Å"}, "lowest_mixture_of_other_formulas": [{"formula": "Zn", "share_of_atoms": 0.643}, {"formula": "WGa4", "space_group": "Im-3m", "share_of_atoms": 0.268, "formation_energy_eV_per_atom": -0.091, "structure_is_by_analogy": true}, {"formula": "W", "share_of_atoms": 0.089}], "energy_above_that_mixture_meV_per_atom": -18}, "structure": {"cell": {"a": 5.42, "c": 8.684}, "sites": [["W", "2d", "1/3", "2/3", 0.26], ["Zn", "3e", 0.5, 0, 0], ["Zn", "6i", 0.1595, 0.8405, 0.7589], ["Ga", "3f", 0.5, 0, 0.5]], "relaxed_in": "r²SCAN", "before_relaxation": {"source": "a guess, made by putting other elements into another crystal's structure, and relaxing or resizing it with learned potentials", "space_group": "P-3m1", "cell": {"a": 5.447, "c": 8.671}, "sites": [["W", "2d", "1/3", "2/3", 0.2627], ["Zn", "3e", 0.5, 0, 0], ["Zn", "6i", 0.1586, 0.8414, 0.7589], ["Ga", "3f", 0.5, 0, 0.5]]}}, "notes_on_the_results": {"notes": ["The relaxed crystal is itself among the listed phases, one built by analogy with a form of Mo₂Zn₉Ga₃.", "No lower state came from starting with parallel or opposed spins."]}, "run_times": {"relaxation_and_ground_state": ["The learned potential PET-MAD, first guess at the structure, which DFT may not use (14 atoms): 16 s on 4 vCPUs (AMD EPYC).", "r²SCAN single point, 8 runs (14 atoms): from 12 s (192 k-points, light settings) to 32 s (196 k-points, spin-polarised, light settings) on 4 vCPUs (AMD EPYC), summing to 2.7 min.", "r²SCAN single point, 4 runs (28 atoms, spin-polarised, light settings): from 14 s (98 k-points) to 24 s (96 k-points) on 16 vCPUs (AMD EPYC), summing to 78 s.", "r²SCAN relaxation (14 atoms, 240 k-points, 5 steps): 11 s on 16 vCPUs (AMD EPYC).", "r²SCAN single point with band energies (14 atoms, 243 k-points, bands at 141 k-points): 13 s on 16 vCPUs (AMD EPYC).", "r²SCAN single point with density of states (14 atoms, 108 k-points, 864-point k-mesh for the density of states): 12 s on 16 vCPUs (AMD EPYC).", "r²SCAN+SOC single point with density of states (14 atoms, 108 k-points, 864-point k-mesh for the density of states): 29 s on 16 vCPUs (AMD EPYC).", "Together these used 50 vCPU-minutes."]}}